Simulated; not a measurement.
{"formula": "TlPaTiO5", "space_group": "C2/c", "property": "band gap", "method": {"name": "HSE06, without phonons or spin–orbit coupling, but for the values that name the coupling", "program": "dft", "known_error": "In our three tests on gaps that end in an empty f level, HSE06 without spin–orbit coupling lay 0 to 1.1 eV above the measured optical gap."}, "notes": ["The change that spin–orbit coupling makes to the gap is from HSE06 made self-consistent with it.", "The remaining notes are on the crystal's structure and ground state.", "Few compounds of Pa have been made, so a missing competing phase is likelier than usual."], "values": {"band_gap_eV": 4.43, "gap_type": "direct", "valence_top_at": "Γ", "conduction_bottom_at": "Γ", "least_direct_gap_eV": 4.43, "band_gap_with_spin_orbit_eV": 4.28, "least_direct_gap_with_spin_orbit_eV": 4.28}, "structure": {"cell": {"a": 7.589, "b": 9.993, "c": 8.116, "beta": 115.79}, "sites": [["Tl", "4e", 0, 0.3309, 0.25], ["Pa", "4a", 0, 0, 0], ["Ti", "4e", 0, 0.6883, 0.25], ["O", "4e", 0, 0.0636, 0.25], ["O", "8f", 0.0828, 0.2032, 0.6147], ["O", "8f", 0.1981, 0.4214, 0.8951]], "relaxed_in": "r²SCAN", "starting_structure": "a calculated one from the Alexandria database"}, "ground_state": {"method": "r²SCAN", "program": "dft", "energy_above_hull_meV_per_atom": 37, "band_gap_eV": 3.23, "band_gap_with_spin_orbit_eV": 3.09, "magnetic_order": "none"}, "run_times": {"this_property": ["HSE06 single point with band energies (16 atoms, 3×3×3 k-mesh, bands at 7 k-points): 65 s on 16 vCPUs (AMD EPYC).", "HSE06 single point (16 atoms, 18 k-points): 26 s on 16 vCPUs (Intel Xeon).", "HSE06+SOC single point (16 atoms, 18 k-points): 3.1 min on 16 vCPUs (AMD EPYC).", "Together these used 74 vCPU-minutes."]}}